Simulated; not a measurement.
{"formula": "Fe2AuO", "space_group": "Ima2", "property": "magnetocrystalline anisotropy and orbital moments", "method": {"name": "r²SCAN with spin–orbit coupling, in the projected form, by second variation, summed by tetrahedra, without the spins' canting", "program": "dft", "known_error": "On 20 ferromagnetic metals in our tests, given their measured structures and orders, it had the measured easy direction for 16 and the anisotropy constant within a factor of two for 10, but another order can reverse its sign. r²SCAN has no unique form for spins that can tilt. On 60 random magnets with small cells, in the DFT code but with smearing, older PAW data and coarser k-meshes, the spin–orbit part in its multicollinear form, which we trust less, differed from the projected form's by a median of 21%, and had the other sign for 6."}, "notes": ["These values belong to the calculated collinear order, which may well not be the real one, and another order would have others.", "An element's sites are numbered as they come in the structure.", "The remaining notes are on the crystal's structure and ground state.", "r²SCAN can give a metal moments that are too large, or that the real one lacks, and can choose the wrong order.", "r²SCAN puts the magnetic metals Cr, Fe and Co too low in energy beside many of their compounds, so this crystal's energy above the hull may be too high."], "caution": "Some of these results are doubtful; see the notes after them.", "structure": {"cell": {"a": 5.675, "b": 9.415, "c": 4.007}, "sites": [["Fe", "4a", 0, 0, 0], ["Fe", "4b", 0.25, 0.1363, 0.4274], ["Au", "4b", 0.25, 0.6455, 0.9829], ["O", "4b", 0.25, 0.1463, 0.9282]], "relaxed_in": "r²SCAN", "starting_structure": "a calculated one from the Alexandria database"}, "values": {"anisotropy_constant_MJ_per_m3": 0.05, "anisotropy_energy_meV_per_magnetic_atom": 0.0083, "easy_axis": "b", "hard_axis": "a", "direction_is_clear_of_the_k_point_error": false, "spin_magnetisation_T": 1.51, "orbital_moments_μB": {"spins along b": {"Fe2": 0.052, "Fe1": 0.055, "Au": 0.05, "O": 0.001}, "spins along c": {"Fe2": 0.034, "Fe1": 0.043, "Au": 0.049, "O": 0.002}}}, "ground_state": {"method": "r²SCAN", "program": "dft", "energy_above_hull_meV_per_atom": 236, "magnetic_order": "ferromagnetic", "kind_of_order_is_decided_in_this_method": null}, "notes_on_the_results": {"notes": ["Spin–orbit coupling is added to the collinear state by second variation. In r²SCAN the spin moments within atomic spheres are Fe2 3.19, Fe1 3.12, Au 0.12, O 0.21 μB.", "The easiest direction comes out as b. Spins along c cost 0.0083 meV per magnetic atom more, and along a, the hardest, 0.1167. The barrier between the first two is K = 0.050 MJ/m³, to within about 0.059 from the k-points and how they are summed. K is too near its error, so which direction is easier isn't settled.", "In meV per magnetic atom, the energy along c less that along b is made of +0.049 from spin–orbit coupling in second variation with smearing, −0.009 from removing the smearing and −0.032 from the dipolar fields between the atoms (without a sample's shape). Half the change in each element's spin–orbit energy is Fe +0.248, Au −0.223, O +0.008. That splits what two elements cause together equally between them, and would add up to the first part if second order were exact.", "Orbital moments are means over a site's atoms, projected on orthogonalised (Löwdin) atomic orbitals, in second variation, and positive where parallel to the atom's spin.", "The anisotropy field 2|K|/M would be 0.083 T and the hardness 0.17, but no field, magnetic hardness or energy product is given as a value, since K's sign isn't settled.", "The elements' parts nearly cancel, so second variation may be far off a self-consistent result.", "The dipolar part is summed over the spin density of the run without spin–orbit coupling. It leaves out each atom's field on itself, taking an atom to be all the points that lie nearest to it. With touching spheres as the atoms, it would be −0.027 meV per magnetic atom, in place of −0.032.", "In its projected form, r²SCAN sees the spin density only along the direction that is being tested, so a tilt of the spins away from that direction has no exchange field. Symmetry lets the spins cant when they lie along some of these directions. The projected form leaves out the energy of that canting, which can exceed the whole anisotropy, and reverse its sign.", "The finest k-mesh has 4,860 points. The directions' energies are summed on it by tetrahedra, which have no smearing but converge more slowly with the k-mesh. The density, the spin and orbital moments and the elements' shares have a Gaussian smearing of 0.1 eV. The PAW data and the cutoff, of 594 eV, are the defaults of the DFT code.", "The anisotropy is for 0 K, and includes the dipolar energy. We haven't tested the orbital moments against measurements. The anisotropy belongs to the distorted crystal, and can be quite different in space group I-42d, with which the relaxation began.", "The remaining notes are on the crystal's structure and ground state.", "The crystal's relaxation began in space group I-42d with 8 atoms in the primitive cell, and didn't keep that symmetry.", "Whether the kind of magnetic order is decided isn't given."]}, "run_times": {"this_property": ["r²SCAN single point (16 atoms, 180 k-points, spin-polarised): 45 s on 16 vCPUs (Intel Xeon).", "NumPy and SciPy, dipolar sum over the spin density: 3 s on 16 vCPUs (Intel Xeon).", "r²SCAN single point with force-theorem magnetic anisotropy, continued from the converged state, 2 runs (16 atoms, 180 k-points, spin-polarised): 7.7 min (1,440-point k-mesh for the non-self-consistent bands) and 17 min (4,860-point k-mesh for the non-self-consistent bands) on 16 vCPUs (Intel Xeon).", "Together these used 6.9 vCPU-hours."]}}